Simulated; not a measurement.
{"material": "Ni(111) on MoO₂(−101) (tugarinovite structure)", "family": "metal films on ceramics with which they would react", "design": {"metal": "Ni(111)", "substrate": "MoO2(-101)"}, "interface": "Ni(111) on MoO₂(−101) (tugarinovite structure)", "metal_structure": "fcc", "model": "A clean film on a clean face, at 0 K. It is strained to a common cell with at least six of its atoms to a layer, and never to a smaller one or a multiple of that, even where the two lattices match, so it usually meets the face at many different sites. The work of adhesion is the work to part them, or twice the metal's surface energy if that is less. The contact angle follows from it by the Young–Dupré equation.", "method": "r²SCAN+rVV10 with PAW at 450 eV, in the DFT code. The learned potential PET-MAD searched for the face's reconstruction and the film's placing, and DFT relaxed the lowest that it found, with the ceramic's lower half held and the film's outer layers rigid. There is no dipole correction. Each material's crystal and surface energy, and an insulator's band edges, were calculated once beforehand, and aren't among this design's timed runs.", "check_against_measurements": {"summary": "This method failed its check. On 45 pairs that would react, changes in the work of adhesion were 1.3 J/m² from those of liquid drops, mostly read at second hand, where 0.45 was allowed and predicting none gives 0.94. Under half of the large changes had the right sign. The drops' works were divided by 0.78, for temperature. A real drop lies on the products of its reaction, while this film lies on the unreacted crystal. The angle was not scored, and the height and any barrier are unchecked.", "properties": {}}, "known_limit": "There is no Hubbard U, and no spin unless the metal is a magnet, so the oxide's metal ions at the cut face may be poorly described.", "warnings": ["The pair was screened for reactions by a potential with no spin, which can miss this metal's."], "caution": "Some of these results are doubtful; see the notes after them.", "work_of_adhesion_J_per_m2": 1.83, "work_to_part_J_per_m2": 1.83, "work_to_part_before_sides_relax_J_per_m2": 3.27, "work_to_part_by_PET_MAD_J_per_m2": 1.15, "given_back_as_sides_relax_J_per_m2": {"film": 0.1, "ceramic": 1.34}, "contact_angle_degrees": 105, "metal_surface_energy_J_per_m2": 2.47, "ceramic_surface_energy_mean_of_both_faces_J_per_m2": 2.04, "first_layer_above_highest_ceramic_atom_angstrom": 1.38, "first_layer_to_nearest_ceramic_atom": {"Ni–O": {"least_angstrom": 1.82, "mean_angstrom": 2.21, "film_atoms": 16, "film_atoms_near_the_least": 11, "near_means_within_angstrom": 0.35}, "Ni–Mo": {"least_angstrom": 2.48, "mean_angstrom": 2.84, "film_atoms": 16, "film_atoms_near_the_least": 8, "near_means_within_angstrom": 0.35}}, "in_the_top_angstrom_of_a_cell_of_the_bare_face": "2 O", "area_angstrom2": 81.1, "film_principal_strains": [-0.0079, -0.0176], "angle_as_laid_between_film_shortest_in_plane_bond_and_face_shortest_repeat_degrees": 0.0, "k_mesh": [5, 2, 1], "crystals": ["MoO₂ is indexed in P21/c, with a = 5.522 Å, b = 4.864 Å, c = 5.625 Å, β = 120.2°, as DFT relaxed it. It started from the Materials Project's entry mp-559140, which PET-MAD relaxed first."], "structure_relaxed_by_PET_MAD": {"cell_angstrom": [[0.0, 4.864, 0.0], [-16.682, 0.0, 0.0], [0.0, 0.0, 27.969]], "elements": ["O", "O", "O", "O", "O", "O", "Mo", "Mo", "Mo", "Mo", "Mo", "Mo", "O", "O", "O", "O", "O", "O", "O", "O", "O", "O", "O", "O", "Mo", "Mo", "Mo", "Mo", "Mo", "Mo", "O", "O", "O", "O", "O", "O", "O", "O", "O", "O", "O", "O", "Mo", "Mo", "Mo", "Mo", "Mo", "Mo", "O", "O", "O", "O", "O", "O", "O", "O", "O", "O", "O", "O", "Mo", "Mo", "Mo", "Mo", "Mo", "Mo", "O", "O", "O", "O", "O", "O", "Ni", "Ni", "Ni", "Ni", "Ni", "Ni", "Ni", "Ni", "Ni", "Ni", "Ni", "Ni", "Ni", "Ni", "Ni", "Ni", "Ni", "Ni", "Ni", "Ni", "Ni", "Ni", "Ni", "Ni", "Ni", "Ni", "Ni", "Ni", "Ni", "Ni", "Ni", "Ni", "Ni", "Ni", "Ni", "Ni", "Ni", "Ni", "Ni", "Ni", "Ni", "Ni", "Ni", "Ni", "Ni", "Ni", "Ni", "Ni", "Ni", "Ni", "Ni", "Ni", "Ni", "Ni", "Ni", "Ni", "Ni", "Ni", "Ni", "Ni", "Ni", "Ni", "Ni", "Ni"], "positions_angstrom": [[-1.455, 0.187, 5.5], [-7.016, 0.187, 5.5], [-12.577, 0.187, 5.5], [-4.354, 4.06, 5.898], [-9.915, 4.06, 5.898], [-15.475, 4.06, 5.898], [-2.845, 4.842, 6.731], [-8.405, 4.842, 6.731], [-13.966, 4.842, 6.731], [-0.232, 4.774, 6.943], [-5.792, 4.774, 6.943], [-11.353, 4.774, 6.943], [-4.331, 1.032, 7.688], [-9.891, 1.032, 7.688], [-15.452, 1.032, 7.688], [-1.591, 1.063, 7.896], [-7.152, 1.063, 7.896], [-12.713, 1.063, 7.896], [-2.921, 3.517, 8.111], [-8.482, 3.517, 8.111], [-14.042, 3.517, 8.111], [-0.251, 3.385, 8.22], [-5.812, 3.385, 8.22], [-11.373, 3.385, 8.22], [-4.225, 2.433, 9.199], [-9.785, 2.433, 9.199], [-15.346, 2.433, 9.199], [-1.755, 2.453, 9.308], [-7.316, 2.453, 9.308], [-12.876, 2.453, 9.308], [-0.179, 1.479, 10.226], [-5.739, 1.479, 10.226], [-11.3, 1.479, 10.226], [-3.039, 1.378, 10.389], [-8.6, 1.378, 10.389], [-14.161, 1.378, 10.389], [-4.377, 3.81, 10.517], [-9.937, 3.81, 10.517], [-15.498, 3.81, 10.517], [-1.666, 3.89, 10.708], [-7.216, 3.892, 10.71], [-12.782, 3.89, 10.714], [-0.086, 0.052, 11.606], [-5.653, 0.039, 11.62], [-11.23, 0.061, 11.617], [-3.181, -0.036, 11.758], [-8.748, -0.01, 11.738], [-14.289, -0.026, 11.773], [-1.611, 1.048, 12.535], [-7.14, 1.037, 12.577], [-12.75, 1.036, 12.642], [-4.463, 1.095, 12.778], [-10.019, 1.2, 12.646], [-15.56, 1.181, 12.676], [-0.263, 3.578, 13.046], [-5.785, 3.544, 13.102], [-11.384, 3.579, 13.09], [-3.115, 3.45, 13.249], [-8.605, 3.499, 13.19], [-14.179, 3.477, 13.266], [-1.53, 2.355, 14.034], [-7.111, 2.366, 14.038], [-12.615, 2.375, 14.127], [-4.601, 2.403, 14.239], [-10.113, 2.477, 14.181], [-15.74, 2.447, 14.189], [-2.966, 1.177, 14.872], [-8.623, 1.246, 14.712], [-14.213, 1.269, 14.97], [-0.29, 0.973, 14.722], [-6.003, 1.003, 15.071], [-11.286, 1.018, 14.917], [-13.065, 3.33, 16.434], [-27.682, 2.107, 16.462], [-17.193, 3.316, 16.342], [-15.095, 2.128, 16.523], [-13.088, 5.715, 16.532], [-27.666, 4.469, 16.181], [-21.376, 3.348, 16.474], [-19.297, 2.173, 16.406], [-17.177, 5.73, 16.506], [-15.13, 4.48, 16.408], [-25.554, 3.315, 16.358], [-23.444, 2.137, 16.505], [-21.383, 5.749, 16.559], [-19.306, 4.564, 16.236], [-25.514, 5.715, 16.479], [-23.443, 4.482, 16.305], [-13.723, 4.53, 18.49], [-28.296, 3.335, 18.415], [-17.894, 4.537, 18.429], [-15.811, 3.332, 18.45], [-13.7, 6.978, 18.514], [-28.313, 5.736, 18.448], [-22.065, 4.543, 18.494], [-19.944, 3.345, 18.42], [-17.883, 6.981, 18.455], [-15.799, 5.749, 18.494], [-26.237, 4.539, 18.416], [-24.143, 3.342, 18.414], [-22.047, 6.99, 18.519], [-19.96, 5.757, 18.447], [-26.224, 6.976, 18.46], [-24.14, 5.75, 18.479], [-14.394, 5.759, 20.468], [-12.308, 4.543, 20.468], [-18.564, 5.759, 20.468], [-16.479, 4.543, 20.468], [-14.394, 3.327, 20.468], [-12.308, 2.112, 20.468], [-22.735, 5.759, 20.468], [-20.65, 4.543, 20.468], [-18.564, 3.327, 20.468], [-16.479, 2.112, 20.468], [-26.905, 5.759, 20.468], [-24.82, 4.543, 20.468], [-22.735, 3.327, 20.468], [-20.65, 2.112, 20.468], [-26.905, 3.327, 20.468], [-24.82, 2.112, 20.468], [-13.004, 3.327, 22.469], [-27.6, 2.112, 22.469], [-17.174, 3.327, 22.469], [-15.089, 2.112, 22.469], [-13.004, 5.759, 22.469], [-27.6, 4.543, 22.469], [-21.345, 3.327, 22.469], [-19.259, 2.112, 22.469], [-17.174, 5.759, 22.469], [-15.089, 4.543, 22.469], [-25.515, 3.327, 22.469], [-23.43, 2.112, 22.469], [-21.345, 5.759, 22.469], [-19.259, 4.543, 22.469], [-25.515, 5.759, 22.469], [-23.43, 4.543, 22.469]]}, "structure_relaxed_by_DFT": {"cell_angstrom": [[0.0, 4.864, 0.0], [-16.682, 0.0, 0.0], [0.0, 0.0, 27.969]], "elements": ["O", "O", "O", "O", "O", "O", "Mo", "Mo", "Mo", "Mo", "Mo", "Mo", "O", "O", "O", "O", "O", "O", "O", "O", "O", "O", "O", "O", "Mo", "Mo", "Mo", "Mo", "Mo", "Mo", "O", "O", "O", "O", "O", "O", "O", "O", "O", "O", "O", "O", "Mo", "Mo", "Mo", "Mo", "Mo", "Mo", "O", "O", "O", "O", "O", "O", "O", "O", "O", "O", "O", "O", "Mo", "Mo", "Mo", "Mo", "Mo", "Mo", "O", "O", "O", "O", "O", "O", "Ni", "Ni", "Ni", "Ni", "Ni", "Ni", "Ni", "Ni", "Ni", "Ni", "Ni", "Ni", "Ni", "Ni", "Ni", "Ni", "Ni", "Ni", "Ni", "Ni", "Ni", "Ni", "Ni", "Ni", "Ni", "Ni", "Ni", "Ni", "Ni", "Ni", "Ni", "Ni", "Ni", "Ni", "Ni", "Ni", "Ni", "Ni", "Ni", "Ni", "Ni", "Ni", "Ni", "Ni", "Ni", "Ni", "Ni", "Ni", "Ni", "Ni", "Ni", "Ni", "Ni", "Ni", "Ni", "Ni", "Ni", "Ni", "Ni", "Ni", "Ni", "Ni", "Ni", "Ni"], "positions_angstrom": [[-1.455, 0.187, 5.5], [-7.016, 0.187, 5.5], [-12.577, 0.187, 5.5], [-4.354, 4.06, 5.898], [-9.915, 4.06, 5.898], [-15.475, 4.06, 5.898], [-2.845, 4.842, 6.731], [-8.405, 4.842, 6.731], [-13.966, 4.842, 6.731], [-0.232, 4.774, 6.943], [-5.792, 4.774, 6.943], [-11.353, 4.774, 6.943], [-4.331, 1.032, 7.688], [-9.891, 1.032, 7.688], [-15.452, 1.032, 7.688], [-1.591, 1.063, 7.896], [-7.152, 1.063, 7.896], [-12.713, 1.063, 7.896], [-2.921, 3.517, 8.111], [-8.482, 3.517, 8.111], [-14.042, 3.517, 8.111], [-0.251, 3.385, 8.22], [-5.812, 3.385, 8.22], [-11.373, 3.385, 8.22], [-4.225, 2.433, 9.199], [-9.785, 2.433, 9.199], [-15.346, 2.433, 9.199], [-1.755, 2.453, 9.308], [-7.316, 2.453, 9.308], [-12.876, 2.453, 9.308], [-0.179, 1.479, 10.226], [-5.739, 1.479, 10.226], [-11.3, 1.479, 10.226], [-3.039, 1.378, 10.389], [-8.6, 1.378, 10.389], [-14.161, 1.378, 10.389], [-4.377, 3.81, 10.517], [-9.937, 3.81, 10.517], [-15.498, 3.81, 10.517], [-1.669, 3.887, 10.702], [-7.226, 3.891, 10.703], [-12.792, 3.885, 10.709], [-0.101, 0.041, 11.596], [-5.662, 0.038, 11.599], [-11.24, 0.049, 11.606], [-3.185, -0.033, 11.748], [-8.752, -0.014, 11.734], [-14.299, -0.029, 11.761], [-1.623, 1.045, 12.526], [-7.159, 1.022, 12.562], [-12.763, 1.012, 12.639], [-4.465, 1.112, 12.746], [-10.032, 1.194, 12.646], [-15.572, 1.184, 12.659], [-0.272, 3.593, 13.045], [-5.8, 3.566, 13.065], [-11.4, 3.585, 13.081], [-3.126, 3.459, 13.212], [-8.632, 3.488, 13.162], [-14.203, 3.464, 13.224], [-1.538, 2.352, 14.013], [-7.103, 2.366, 13.992], [-12.641, 2.38, 14.088], [-4.637, 2.413, 14.179], [-10.16, 2.461, 14.139], [-15.782, 2.426, 14.148], [-2.993, 1.201, 14.85], [-8.638, 1.272, 14.683], [-14.268, 1.219, 14.97], [-0.32, 0.955, 14.71], [-6.013, 1.011, 15.057], [-11.306, 1.027, 14.95], [-13.012, 3.349, 16.469], [-27.653, 2.133, 16.49], [-17.176, 3.356, 16.388], [-15.063, 2.186, 16.506], [-13.044, 5.75, 16.541], [-27.629, 4.517, 16.305], [-21.345, 3.366, 16.522], [-19.298, 2.193, 16.406], [-17.173, 5.78, 16.519], [-15.098, 4.543, 16.351], [-25.527, 3.341, 16.406], [-23.422, 2.171, 16.492], [-21.369, 5.771, 16.576], [-19.296, 4.597, 16.266], [-25.502, 5.771, 16.485], [-23.438, 4.511, 16.337], [-13.699, 4.563, 18.498], [-28.275, 3.356, 18.45], [-17.863, 4.562, 18.455], [-15.766, 3.371, 18.432], [-13.678, 6.999, 18.524], [-28.29, 5.763, 18.476], [-22.038, 4.566, 18.516], [-19.921, 3.369, 18.436], [-17.856, 7.011, 18.476], [-15.768, 5.784, 18.492], [-26.202, 4.552, 18.444], [-24.107, 3.358, 18.431], [-22.022, 7.003, 18.534], [-19.934, 5.782, 18.461], [-26.198, 6.996, 18.488], [-24.109, 5.773, 18.483], [-14.375, 5.779, 20.492], [-12.29, 4.563, 20.492], [-18.546, 5.779, 20.492], [-16.46, 4.563, 20.492], [-14.375, 3.347, 20.492], [-12.29, 2.131, 20.492], [-22.716, 5.779, 20.492], [-20.631, 4.563, 20.492], [-18.546, 3.347, 20.492], [-16.46, 2.131, 20.492], [-26.887, 5.779, 20.492], [-24.801, 4.563, 20.492], [-22.716, 3.347, 20.492], [-20.631, 2.131, 20.492], [-26.887, 3.347, 20.492], [-24.801, 2.131, 20.492], [-12.985, 3.347, 22.493], [-27.582, 2.131, 22.493], [-17.156, 3.347, 22.493], [-15.07, 2.131, 22.493], [-12.985, 5.779, 22.493], [-27.582, 4.563, 22.493], [-21.326, 3.347, 22.493], [-19.241, 2.131, 22.493], [-17.156, 5.779, 22.493], [-15.07, 4.563, 22.493], [-25.497, 3.347, 22.493], [-23.411, 2.131, 22.493], [-21.326, 5.779, 22.493], [-19.241, 4.563, 22.493], [-25.497, 5.779, 22.493], [-23.411, 4.563, 22.493]]}, "notes_on_the_results": {"warnings": ["Some of the ceramic's atoms have moments in the joined cell, so its bare slab was relaxed with spin too, from those moments. That lowered it by 0.03 J/m², with moments that ended at up to 0.32 μB. The work to part allows for this, though only roughly, since the two cells' moments needn't be arranged alike. The ceramic's surface energy doesn't.", "By PET-MAD's energies of known phases, these two would react, by 0.04 eV an atom. This is their contact before any new phase has grown."]}, "run_times": ["search of a film's placings with PET-MAD (136 atoms): 311 s on 16 vCPUs (AMD EPYC).", "r²SCAN+rVV10 relaxation of a slab (136 atoms): 2,699 s on 60 vCPUs (AMD EPYC).", "r²SCAN+rVV10 relaxation of a slab, 6 runs (64 to 72 atoms): 50 to 1,190 s each on 16 vCPUs (AMD EPYC, Intel Xeon).", "r²SCAN+rVV10 relaxation of a slab, 3 runs (72 atoms): 4,858 to 7,299 s each on 16 vCPUs (AMD EPYC, Intel Xeon)."]}